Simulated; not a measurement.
{"material": "amorphous SiO₂/largely crystalline HfO₂ with an oxide layer of 50% Sc and 50% V", "family": "dipole layers between amorphous silica and largely crystalline hafnia", "design": {"dopant": "Sc", "codopant": "V", "share": 50}, "added_cations_1e14_per_cm2": {"Sc": 3.63, "V": 3.63}, "method": "Learned potentials made this structure. NEP89 quenched the two films, and PET-MAD relaxed them, and then, with every mass set to 25 u, melted the middle of the stack at 5000 K, held it at 3200 K for 4.5 ps, cooled it to 1400 K in 9 ps and then to 100 K, and relaxed it. r²SCAN at 500 eV (PAW, Γ point, dipole correction) then relaxed it for up to 12 steps, towards 0.12 eV/Å. Atoms tagged 0 stayed where the potentials put them, and those tagged 2 moved as one body. The undoped stacks' and crystalline oxides' values were calculated beforehand in the DFT code, with the same PAW files. A threshold shift is the vacuum step of a blank, which is the same stack with a layer of HfO₂, less this stack's.", "check_against_measurements": "This method missed its check: for six elements, differences between mean shifts were 0.32 V off, where 0.25 was allowed and predicting no change gives 0.44. That supports a large change's direction, and not its size. The other quantities are unchecked. Measured with Sc alone, in other stacks: −0.05 V for a whole film of its oxide, with fixed charge taken out (Adachi et al., ECS Transactions 11(4), 157, 2007). No measured shift was compared for V.", "limits": "There is no silicon channel, gate metal or fixed charge, and the layer was put at the interface by hand. The potentials have no explicit long-range electrostatics. PET-MAD's energies favour large dipoles more than r²SCAN's do, so it probably exaggerates differences between layers. The slab's free faces can set its gap. The melt's height is fixed by an assumed volume for each oxide, which the added thickness mostly repeats.", "note": "This is one small glass. Its step scatters from glass to glass by 0.6 to 1.2 V, depending on the layer, so only the mean of many is a prediction. A state's shares are as the DFT code divides it among the atoms, and another division would give other shares.", "zero_of_the_shifts": "The blank only adds HfO₂ to HfO₂, which should shift nothing, yet its vacuum step lies 0.26 ± 0.05 V from that of the stack with no layer, for an unknown cause. So the zero of these shifts is unsure by about that much, and those from the blank were mostly more negative than the measured ones. This layer's mean shift is negative from the blank and positive from the stack with no layer, so the calculation doesn't show which way it moves a threshold.", "threshold_shift_of_all_cells_V": {"mean": -0.174, "standard_error": 0.071, "cells": 126, "mean_from_the_stack_with_no_layer": 0.092}, "r2SCAN": {"vacuum_step_hafnia_less_silica_eV": -2.267, "slab_gap_eV": 2.475, "highest_filled_state_shares": {"O": 0.95, "Si": 0.03, "Hf": 0.01, "Sc": 0.01, "V": 0.0}, "lowest_empty_state_shares": {"O": 0.28, "Si": 0.01, "Hf": 0.02, "Sc": 0.02, "V": 0.68}, "threshold_shift_V": 1.291, "largest_force_left_eV_per_angstrom": 0.097, "dopants": {"Sc": {"effective_coordination_number": 4.25, "oxygen_bond_angstrom": 2.033, "share_of_its_oxygens_on_Si": 0.06, "share_of_its_oxygens_on_Hf": 0.71}, "V": {"effective_coordination_number": 3.82, "oxygen_bond_angstrom": 1.706, "share_of_its_oxygens_on_Si": 0.13, "share_of_its_oxygens_on_Hf": 0.53}}, "Si_O_Si_bridges": 46, "oxygens_on_one_Si": 4, "O_O_bonds": 0}, "structure_from_the_learned_potentials": {"cell_angstrom": [10.5, 10.5, 30.0], "elements": "O O O O O O Si O Si Si Si O O O O O Si Si Si O O O O O O Si Si Si O O O Si O O O O Si O O O O Si O O O O Si Si O O Si Si O O Si O O O O O Si Si Si Si O O O Si O O O Si O O Hf O O Hf O Hf O O O Hf O Hf O O O O Hf O Hf Hf Hf Hf O O O O O O Hf O O O Hf O Hf O O O O Hf O O Hf Hf O O O Hf O O Hf O Hf O O O Hf Hf O O O Hf Hf O O O O Hf O O O O O Sc O Sc O O O O O V O Sc V O V O O V O O Sc O", "tags": "101110011011010001010010011000100001011110010000100011110011111001010101211122122221221112212111211211222111121122221212211221122111221221112221111111111111111111111111", "positions_angstrom": [[8.06, 2.678, 10.001], [5.072, 6.774, 6.724], [6.092, 4.262, 9.511], [7.704, 4.577, 11.716], [0.888, 8.345, 12.211], [7.881, 7.636, 6.387], [1.552, 8.604, 6.729], [5.705, 8.826, 10.729], [4.653, 4.998, 9.745], [4.148, 9.952, 6.562], [8.023, 0.198, 12.032], [5.148, 6.404, 10.375], [2.979, 3.093, 6.631], [3.463, 2.246, 12.748], [3.766, 5.393, 8.454], [9.77, 1.144, 8.818], [4.413, 2.364, 6.863], [5.447, 9.13, 12.302], [8.202, 1.289, 9.222], [3.756, 3.964, 10.652], [1.189, 4.68, 8.213], [5.832, 3.13, 6.555], [1.637, 0.291, 12.59], [2.469, 7.542, 7.594], [9.342, 5.638, 5.666], [0.963, 6.811, 11.764], [3.116, 0.687, 13.101], [9.357, 4.074, 6.112], [6.7, 7.83, 8.578], [0.802, 9.751, 7.593], [1.128, 6.542, 10.155], [0.252, 5.694, 9.074], [4.373, 0.968, 6.014], [9.897, 6.681, 8.073], [2.63, 5.498, 6.131], [7.777, 6.977, 10.783], [3.447, 0.871, 9.016], [7.995, 1.614, 12.754], [0.712, 9.945, 10.218], [5.812, 2.642, 11.497], [9.989, 6.16, 12.167], [7.42, 2.819, 6.834], [1.883, 1.278, 8.832], [4.859, 7.751, 12.914], [0.444, 3.66, 6.024], [4.423, 2.023, 8.451], [1.805, 4.212, 6.756], [0.62, 0.262, 8.832], [6.913, 9.698, 12.747], [3.784, 10.035, 8.154], [9.432, 7.019, 6.533], [6.34, 7.835, 7.001], [4.308, 10.213, 12.644], [9.555, 5.024, 9.938], [6.357, 7.476, 10.125], [2.394, 6.4, 12.412], [8.34, 2.939, 5.426], [7.462, 1.465, 7.768], [2.994, 7.724, 14.684], [3.776, 1.131, 10.574], [4.205, 2.545, 11.336], [8.756, 5.712, 11.18], [3.609, 6.823, 13.418], [3.541, 6.37, 7.179], [8.438, 3.956, 7.51], [7.784, 0.199, 10.361], [2.795, 9.296, 5.856], [6.932, 3.53, 10.723], [5.598, 9.187, 6.436], [9.531, 10.124, 12.252], [0.24, 7.899, 5.99], [0.546, 9.849, 11.826], [7.786, 3.038, 22.555], [0.762, 10.144, 18.904], [2.493, 6.362, 20.437], [4.182, 6.453, 19.232], [7.786, 10.04, 22.556], [3.948, 1.285, 23.053], [3.51, 3.192, 18.814], [1.282, 6.534, 24.148], [7.83, 1.287, 24.513], [10.314, 6.536, 22.754], [10.313, 3.036, 22.756], [7.653, 3.221, 20.478], [2.577, 4.784, 24.524], [1.283, 3.034, 24.148], [9.433, 6.552, 19.001], [1.024, 1.266, 20.813], [1.1, 4.693, 20.858], [7.83, 4.786, 24.511], [6.537, 3.033, 24.142], [8.98, 8.416, 20.825], [9.2, 4.785, 23.04], [10.323, 4.723, 19.233], [5.019, 4.577, 19.184], [4.523, 1.229, 18.917], [0.136, 1.284, 24.569], [3.689, 4.636, 20.955], [5.969, 2.554, 19.644], [5.39, 1.283, 24.574], [7.151, 8.96, 16.253], [6.449, 8.232, 20.624], [1.283, 10.033, 24.149], [0.136, 4.785, 24.57], [2.536, 6.538, 22.567], [8.973, 4.851, 20.907], [5.087, 4.645, 15.474], [8.973, 4.303, 14.755], [10.17, 1.307, 19.3], [10.312, 10.034, 22.757], [8.693, 1.275, 20.869], [6.605, 5.022, 20.318], [5.061, 10.034, 22.761], [6.536, 6.533, 24.142], [2.577, 1.288, 24.525], [5.389, 8.283, 24.573], [4.932, 8.35, 19.213], [9.2, 1.285, 23.041], [3.629, 1.315, 20.814], [2.535, 3.039, 22.565], [7.787, 6.538, 22.555], [7.845, 6.691, 20.305], [6.256, 6.429, 15.633], [2.578, 8.286, 24.522], [3.949, 8.284, 23.051], [1.272, 8.028, 20.224], [7.669, 9.909, 20.413], [5.39, 4.784, 24.573], [7.829, 8.286, 24.51], [8.685, 10.382, 18.671], [2.156, 9.921, 20.453], [2.248, 3.006, 20.514], [0.135, 8.283, 24.57], [5.061, 3.034, 22.761], [4.232, 5.445, 13.892], [6.537, 10.033, 24.143], [9.2, 8.284, 23.04], [6.821, 7.23, 18.375], [5.656, 4.495, 17.409], [1.666, 5.613, 18.696], [5.061, 6.533, 22.759], [3.948, 4.784, 23.052], [2.535, 10.04, 22.566], [3.232, 5.742, 16.522], [3.176, 0.62, 14.747], [0.068, 4.51, 17.052], [2.806, 1.204, 17.372], [2.102, 4.18, 17.308], [3.568, 9.914, 19.046], [7.887, 2.583, 14.458], [0.975, 2.896, 18.829], [0.63, 5.898, 14.83], [8.889, 6.822, 16.323], [8.964, 3.076, 19.004], [5.29, 1.21, 16.894], [9.87, 5.389, 15.666], [6.082, 10.304, 19.103], [0.161, 8.224, 18.598], [3.755, 1.555, 16.089], [1.501, 7.944, 17.118], [7.244, 7.323, 16.63], [8.234, 1.408, 16.0], [4.282, 8.199, 17.168], [2.967, 7.443, 16.401], [3.435, 3.246, 15.89], [6.074, 3.22, 14.715], [7.292, 0.279, 17.099], [3.675, 8.282, 20.931]]}, "structure_after_r2SCAN": {"cell_angstrom": [10.5, 10.5, 30.0], "elements": "O O O O O O Si O Si Si Si O O O O O Si Si Si O O O O O O Si Si Si O O O Si O O O O Si O O O O Si O O O O Si Si O O Si Si O O Si O O O O O Si Si Si Si O O O Si O O O Si O O Hf O O Hf O Hf O O O Hf O Hf O O O O Hf O Hf Hf Hf Hf O O O O O O Hf O O O Hf O Hf O O O O Hf O O Hf Hf O O O Hf O O Hf O Hf O O O Hf Hf O O O Hf Hf O O O O Hf O O O O O Sc O Sc O O O O O V O Sc V O V O O V O O Sc O", "tags": "101110011011010001010010011000100001011110010000100011110011111001010101211122122221221112212111211211222111121122221212211221122111221221112221111111111111111111111111", "positions_angstrom": [[8.06, 2.654, 10.039], [5.072, 6.774, 6.724], [6.073, 4.189, 9.491], [7.682, 4.584, 11.696], [0.956, 8.314, 12.196], [7.881, 7.636, 6.387], [1.552, 8.604, 6.729], [5.607, 8.748, 10.721], [4.644, 4.947, 9.734], [4.148, 9.952, 6.562], [7.967, 0.082, 12.004], [5.17, 6.333, 10.375], [2.979, 3.093, 6.631], [3.451, 2.159, 12.763], [3.766, 5.393, 8.454], [9.77, 1.144, 8.818], [4.413, 2.364, 6.863], [5.35, 9.017, 12.296], [8.202, 1.289, 9.222], [3.748, 3.922, 10.66], [1.189, 4.68, 8.213], [5.832, 3.13, 6.555], [1.538, 0.295, 12.574], [2.469, 7.542, 7.594], [9.342, 5.638, 5.666], [0.961, 6.77, 11.772], [3.041, 0.606, 13.076], [9.357, 4.074, 6.112], [6.7, 7.83, 8.578], [0.802, 9.751, 7.593], [1.135, 6.517, 10.164], [0.252, 5.694, 9.074], [4.373, 0.968, 6.014], [9.897, 6.681, 8.073], [2.63, 5.498, 6.131], [7.765, 6.984, 10.779], [3.447, 0.871, 9.016], [7.962, 1.467, 12.787], [0.683, 9.924, 10.206], [5.806, 2.639, 11.543], [9.965, 6.17, 12.162], [7.42, 2.819, 6.834], [1.883, 1.278, 8.832], [4.784, 7.638, 12.954], [0.444, 3.66, 6.024], [4.423, 2.023, 8.451], [1.805, 4.212, 6.756], [0.62, 0.262, 8.832], [6.819, 9.609, 12.71], [3.784, 10.035, 8.154], [9.432, 7.019, 6.533], [6.34, 7.835, 7.001], [4.181, 10.079, 12.61], [9.548, 5.026, 9.932], [6.338, 7.44, 10.11], [2.34, 6.277, 12.471], [8.34, 2.939, 5.426], [7.462, 1.465, 7.768], [2.934, 7.486, 14.782], [3.799, 1.103, 10.573], [4.201, 2.507, 11.358], [8.739, 5.714, 11.166], [3.573, 6.664, 13.47], [3.541, 6.37, 7.179], [8.438, 3.956, 7.51], [7.756, 0.169, 10.337], [2.795, 9.296, 5.856], [6.917, 3.512, 10.731], [5.598, 9.187, 6.436], [9.462, 9.957, 12.212], [0.24, 7.899, 5.99], [0.501, 9.79, 11.802], [7.56, 2.671, 22.666], [0.556, 9.773, 19.022], [2.299, 5.998, 20.54], [3.999, 6.098, 19.362], [7.56, 9.672, 22.667], [3.722, 0.917, 23.164], [3.312, 2.828, 18.908], [1.056, 6.166, 24.259], [7.604, 0.919, 24.624], [10.088, 6.168, 22.865], [10.087, 2.668, 22.867], [7.451, 2.854, 20.584], [2.351, 4.417, 24.635], [1.056, 2.666, 24.259], [9.269, 6.192, 19.13], [0.822, 0.91, 20.922], [0.896, 4.33, 20.962], [7.603, 4.418, 24.622], [6.311, 2.666, 24.253], [8.775, 8.056, 20.948], [8.974, 4.417, 23.151], [10.12, 4.352, 19.338], [4.827, 4.22, 19.272], [4.329, 0.872, 19.008], [-0.09, 0.917, 24.68], [3.489, 4.264, 21.064], [5.762, 2.197, 19.762], [5.164, 0.916, 24.685], [6.986, 8.64, 16.378], [6.254, 7.867, 20.728], [1.057, 9.666, 24.26], [-0.09, 4.418, 24.681], [2.31, 6.17, 22.678], [8.774, 4.475, 21.017], [4.916, 4.348, 15.536], [8.776, 4.028, 14.853], [9.982, 0.942, 19.41], [10.086, 9.666, 22.868], [8.501, 0.91, 20.989], [6.425, 4.658, 20.386], [4.834, 9.666, 22.872], [6.31, 6.165, 24.253], [2.351, 0.92, 24.636], [5.163, 7.915, 24.684], [4.735, 8.005, 19.328], [8.974, 0.917, 23.152], [3.423, 0.951, 20.916], [2.309, 2.671, 22.676], [7.561, 6.17, 22.666], [7.654, 6.33, 20.4], [6.128, 6.093, 15.776], [2.351, 7.919, 24.633], [3.723, 7.916, 23.162], [1.09, 7.658, 20.3], [7.478, 9.546, 20.517], [5.164, 4.416, 24.684], [7.603, 7.918, 24.621], [8.48, 10.045, 18.785], [1.957, 9.56, 20.555], [2.054, 2.65, 20.616], [-0.091, 7.915, 24.681], [4.835, 2.666, 22.872], [4.194, 5.278, 13.942], [6.311, 9.665, 24.254], [8.974, 7.916, 23.151], [6.671, 6.873, 18.487], [5.439, 4.158, 17.492], [1.489, 5.246, 18.806], [4.835, 6.166, 22.87], [3.722, 4.416, 23.163], [2.309, 9.673, 22.677], [3.05, 5.43, 16.605], [3.084, 0.454, 14.724], [-0.117, 4.17, 17.152], [2.616, 0.852, 17.386], [1.91, 3.851, 17.402], [3.358, 9.569, 19.142], [7.73, 2.288, 14.553], [0.782, 2.54, 18.938], [0.477, 5.562, 14.934], [8.757, 6.509, 16.468], [8.759, 2.709, 19.111], [5.121, 0.903, 17.013], [9.709, 5.077, 15.769], [5.878, 9.952, 19.223], [0.003, 7.845, 18.657], [3.607, 1.271, 16.154], [1.357, 7.604, 17.199], [7.104, 7.006, 16.756], [8.043, 1.086, 16.08], [4.143, 7.847, 17.299], [2.832, 7.132, 16.482], [3.27, 2.962, 15.985], [5.896, 2.899, 14.812], [7.106, -0.031, 17.206], [3.47, 7.937, 21.042]]}, "run_times": ["melt and quench of 2 cells with the learned potential PET-MAD, 64 runs (168 atoms): 1,994 to 5,073 s each on 4 vCPUs (AMD EPYC, Intel Xeon).", "r²SCAN relaxation, 128 runs (168 atoms): 128 to 999 s each on 16 vCPUs (AMD EPYC, Intel Xeon).", "HSE06 single point, 4 runs (168 atoms): 721 to 1,553 s each on 16 vCPUs (AMD EPYC, Intel Xeon)."]}